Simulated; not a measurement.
{"formula": "Y6C2TeS3", "space_group": "C2/m", "property": "plasma frequency and Fermi velocity", "method": {"name": "r²SCAN", "program": "The DFT code and BoltzTraP2 26.3.1", "known_error": "In our tests on 28 metals, its plasma frequencies missed the measured ones by 13% in the median and were mostly too high, most of all in the magnets Fe and FeSn, at 1.7 and 2.6 times the measured."}, "notes": ["BoltzTraP2 interpolated the bands from 262 irreducible k-points. The sums over the Fermi surface are at 300 K, without spin–orbit coupling. The plasma frequency is Drude's, unscreened. All electrons are taken to have one mean free path λ, which isn't calculated. Correlations that make electrons heavier are left out."], "structure": {"cell": {"a": 17.004, "b": 3.838, "c": 7.989, "beta": 102.29}, "sites": [["Y", "4i", 0.1766, 0, 0.5666], ["Y", "4i", 0.1781, 0, 0.1331], ["Y", "4i", 0.477, 0, 0.714], ["C", "4i", 0.3288, 0, 0.6594], ["Te", "2a", 0, 0, 0], ["S", "2c", 0, 0, 0.5], ["S", "4i", 0.3386, 0, 0.1652]], "relaxed_in": "r²SCAN", "starting_structure": "a calculated one from the Alexandria database"}, "values": {"plasma_frequency_eV": 2.91, "rms_fermi_velocity_1e5_m_per_s": 4.78, "resistivity_times_mean_free_path_1e-16_ohm_m2": 29.2, "lowest_plasma_frequency_eV": 2.13, "highest_plasma_frequency_eV": 3.47, "resistivity_times_mean_free_path_along_best_axis_1e-16_ohm_m2": 20.5, "resistivity_times_mean_free_path_along_worst_axis_1e-16_ohm_m2": 52.4}, "ground_state": {"method": "r²SCAN", "program": "dft", "energy_above_hull_meV_per_atom": 79, "magnetic_order": "none"}, "notes_on_the_results": {"notes": ["The plasma frequency is 3.47 eV along b, 2.97 at 5° from a and 2.13 at 5° from the normal to the ab plane, with a root mean square of 2.91. On their own k-mesh, these sums have 0.30 states per eV and atom at the Fermi level.", "The resistivity times λ is 20.5 × 10⁻¹⁶ Ω m² along b, 28.8 at 3° from a and 52.4 at 3° from the normal to the ab plane, with a harmonic mean of 29.2."]}, "run_times": {"this_property": ["r²SCAN single point with band energies, 3 runs (12 atoms, 200 k-points): from 11 s (bands at 82 k-points) to 18 s (bands at 320 k-points) on 16 vCPUs (AMD EPYC), summing to 42 s.", "BoltzTraP2, band interpolation and Boltzmann transport, 2 runs (12 atoms, 2 bands): 2 s (82 irreducible k-points) and 2 s (262 irreducible k-points) on 4 vCPUs (Intel Xeon).", "Together these used 11 vCPU-minutes."]}}